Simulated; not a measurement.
{"formula": "SrCa2YbSb2O", "space_group": "I4mm", "property": "Bader charges", "method": {"name": "r²SCAN+rVV10, with Bader's analysis of the density", "program": "our DFT code", "known_error": "In our tests on over 100 crystals, our DFT code's and VASP's mean charges of an element differed by 0.01 e in the median, and by about 0.3 e at most, in perchlorates, where our DFT code's match a calculation with all the electrons."}, "notes": ["A Bader charge is not an oxidation state: in a salt it's usually smaller, and in an alloy it also counts how the atoms share the space.", "Our own script averages the atoms' charges, and gives any maximum of the density on a bond between two like atoms of a non-metal or metalloid to those atoms.", "Electrons between the atoms, as in an electride, count as an atom's unless the density has a maximum there.", "The values leave out spin–orbit coupling.", "The remaining notes are on the crystal's structure and ground state.", "r²SCAN binds trivalent Yb too weakly, by about 0.6 eV for each Yb atom beyond its usual error, and divalent YbCl₂ by 0.4, in our tests against measurement."], "caution": "The crystal's structure or ground state is in some doubt; see the notes after the results.", "values": {"mean_charges_e": {"Sr": 1.4, "Ca": 1.39, "Yb": 1.42, "Sb": -2.03, "O": -1.53}, "mean_basin_volumes_Å3": {"Sr": 20.6, "Ca": 13.4, "Yb": 19.5, "Sb": 50.1, "O": 15.9}}, "structure": {"cell": {"a": 4.696, "c": 16.609}, "sites": [["Sr", "2a", 0, 0, 0], ["Ca", "4b", 0, 0.5, 0.1738], ["Yb", "2a", 0, 0, 0.3309], ["Sb", "2a", 0, 0, 0.5351], ["Sb", "2a", 0, 0, 0.8074], ["O", "2a", 0, 0, 0.1863]], "relaxed_in": "r²SCAN+rVV10", "starting_structure": "a calculated one from the Open Quantum Materials Database"}, "ground_state": {"method": "r²SCAN+rVV10", "program": "our DFT code", "energy_above_hull_meV_per_atom": 26, "magnetic_order": "none"}, "notes_on_the_results": {"notes": ["The remaining notes are on the crystal's structure and ground state.", "r²SCAN puts ytterbium's filled 4f states too high, which often closes a gap. In that functional the crystal's electrons nearly fill whole bands, so the real one may well be a semiconductor.", "Spin–orbit coupling takes the ground state's density of states at the Fermi level from 0.10 to 0.30 per eV per atom."]}, "run_times": {"this_property": ["Our DFT code, r²SCAN+rVV10 single point with Bader charges (7 atoms, 512 k-points): 45 s on 4 vCPUs (Intel Xeon)."]}}